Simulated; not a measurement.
{"material": "amorphous Zr₀.₇La₀.₃O₁.₅₉N₀.₁₈ on 4H-SiC", "family": "amorphous insulators on GaN and silicon carbide", "design": {"channel": "4H-SiC", "host": "Zr", "guest": "La", "share": 0.3, "nitrogen": 0.1}, "what": "one periodic stack of amorphous Zr₀.₇La₀.₃O₁.₅₉N₀.₁₈ and 4H-SiC(0001), with two interfaces", "formula": "La10Zr23C120H24N6O64Si120", "method": "Quenched from the melt with the learned potential PET-MAD, and partly relaxed in r²SCAN with the channel's inner planes held. The barriers use this stack's line-up, HSE06 edges for the channel, and dielectric-dependent PBE0 edges for the vibrating glass. The channel is two mirrored halves, whose backs are capped with hydrogen and face each other across a gap.", "check_against_measurements": {"summary": "Barriers for holes were compared with 18 photoemission values from three groups, mostly of simple oxides on GaN. A change of insulator within one group's values was 0.63 eV off, against 1.03 eV for predicting no change, but among the metal oxides alone it was hardly better than predicting no change. Barriers for electrons failed the same check (1.6 eV off, no better than no change), and oxynitrides, the interface's own dipole and the other properties are unchecked.", "properties": {"barrier for holes": {"bar": "missed, with an error in a change of 0.63 eV, where 0.5 was allowed and predicting no change gives 1.03", "least_change_taken_as_resolved": "0.65 eV"}}, "failed": {"barrier for electrons": "an error in a change of 1.63 eV, against a bar of 0.50 and 1.60 for predicting no change"}}, "known_limit": "Against 12 measured cases on GaN and SiC, ten of this method's conduction edges were within about 0.8 eV, as often high as low. MgO's was about 3 eV too low, and that of an oxide of Al and Ti 1.5 eV too high. So a change in the barrier for electrons between insulators was no better than predicting none.", "caveats": ["By our own rule, a cell is partly crystallised if its cations' strongest Bragg peak is over half a perfect crystal's. Glassy ones have 0.15 to 0.4 of it, and some lie between.", "The hybrid's gaps of these glasses can miss those of real films by about 2 eV either way. Silica's is 9.9 eV against a measured 8.9 (Afanas'ev and Stesmans, 2000), and MgO's barriers on GaN are 2.3 eV for holes and 0.1 for electrons, against a measured 1.2 and 2.8 (Supardan and colleagues, 2019)."], "quench_ps": 13.8, "partly_crystallised": false, "strongest_bragg_peak_of_the_cations": 0.372, "barriers_ev": {"electrons": -0.051, "holes": 1.626}, "r2scan_gap_at_one_k_point_ev": 1.472, "largest_force_left_ev_angstrom": 0.155, "structure_from_learned_potential": {"lattice_angstrom": [[9.228, 5.328, 0.0], [-9.228, 5.328, 0.0], [0.0, 0.0, 44.452]], "sites_fractional": [["Si", 0.9931, 0.4971, 0.6163], ["Si", 0.164, 0.8329, 0.6089], ["Si", 0.9962, 0.0036, 0.6172], ["Si", 0.1608, 0.3324, 0.6183], ["Si", 0.3315, 0.664, 0.6169], ["Si", 0.3316, 0.1718, 0.6175], ["Si", 0.5002, 0.5015, 0.6175], ["Si", 0.6663, 0.833, 0.6162], ["Si", 0.498, 0.9947, 0.6165], ["Si", 0.6639, 0.332, 0.6171], ["Si", 0.8301, 0.6647, 0.6172], ["Si", 0.8296, 0.1671, 0.6159], ["C", 0.1639, 0.6651, 0.6025], ["C", 0.3324, 0.0016, 0.6037], ["C", 0.164, 0.1672, 0.603], ["C", 0.3308, 0.4977, 0.6032], ["C", 0.4967, 0.8302, 0.6022], ["C", 0.4992, 0.3343, 0.6028], ["C", 0.6656, 0.666, 0.6024], ["C", 0.8313, 0.0009, 0.6019], ["C", 0.6618, 0.1645, 0.6024], ["C", 0.8294, 0.4986, 0.6023], ["C", 0.9973, 0.8348, 0.6033], ["C", 0.9971, 0.3334, 0.6022], ["Si", 0.1663, 0.6657, 0.5592], ["Si", 0.3339, 0.0012, 0.5595], ["Si", 0.1662, 0.1676, 0.5604], ["Si", 0.3332, 0.4993, 0.5604], ["Si", 0.4999, 0.8326, 0.5599], ["Si", 0.5, 0.3342, 0.5602], ["Si", 0.6659, 0.6658, 0.5601], ["Si", 0.8331, 0.0006, 0.5598], ["Si", 0.6661, 0.1664, 0.56], ["Si", 0.8318, 0.499, 0.56], ["Si", 0.9988, 0.8337, 0.5594], ["Si", 0.9995, 0.333, 0.56], ["C", 0.1667, 0.5, 0.5458], ["C", 0.3333, 0.8333, 0.5458], ["C", 0.1667, 1.0, 0.5458], ["C", 0.3333, 0.3333, 0.5458], ["C", 0.5, 0.6667, 0.5458], ["C", 0.5, 0.1667, 0.5458], ["C", 0.6667, 0.5, 0.5458], ["C", 0.8333, 0.8333, 0.5458], ["C", 0.6667, 1.0, 0.5458], ["C", 0.8333, 0.3333, 0.5458], ["C", 0.0, 0.6667, 0.5458], ["C", 0.0, 0.1667, 0.5458], ["Si", 0.1667, 0.5, 0.5032], ["Si", 0.3333, 0.8333, 0.5032], ["Si", 0.1667, 1.0, 0.5032], ["Si", 0.3333, 0.3333, 0.5032], ["Si", 0.5, 0.6667, 0.5032], ["Si", 0.5, 0.1667, 0.5032], ["Si", 0.6667, 0.5, 0.5032], ["Si", 0.8333, 0.8333, 0.5032], ["Si", 0.6667, 1.0, 0.5032], ["Si", 0.8333, 0.3333, 0.5032], ["Si", 0.0, 0.6667, 0.5032], ["Si", 0.0, 0.1667, 0.5032], ["C", 0.1667, 0.6667, 0.489], ["C", 0.3333, 0.0, 0.489], ["C", 0.1667, 0.1667, 0.489], ["C", 0.3333, 0.5, 0.489], ["C", 0.5, 0.8333, 0.489], ["C", 0.5, 0.3333, 0.489], ["C", 0.6667, 0.6667, 0.489], ["C", 0.8333, 0.0, 0.489], ["C", 0.6667, 0.1667, 0.489], ["C", 0.8333, 0.5, 0.489], ["C", 0.0, 0.8333, 0.489], ["C", 0.0, 0.3333, 0.489], ["Si", 0.1667, 0.6667, 0.4465], ["Si", 0.3333, 0.0, 0.4465], ["Si", 0.1667, 0.1667, 0.4465], ["Si", 0.3333, 0.5, 0.4465], ["Si", 0.5, 0.8333, 0.4465], ["Si", 0.5, 0.3333, 0.4465], ["Si", 0.6667, 0.6667, 0.4465], ["Si", 0.8333, 0.0, 0.4465], ["Si", 0.6667, 0.1667, 0.4465], ["Si", 0.8333, 0.5, 0.4465], ["Si", 0.0, 0.8333, 0.4465], ["Si", 0.0, 0.3333, 0.4465], ["C", 1.0, 0.5, 0.4325], ["C", 0.1667, 0.8333, 0.4325], ["C", 0.0, 0.0, 0.4325], ["C", 0.1667, 0.3333, 0.4325], ["C", 0.3333, 0.6667, 0.4325], ["C", 0.3333, 0.1667, 0.4325], ["C", 0.5, 0.5, 0.4325], ["C", 0.6667, 0.8333, 0.4325], ["C", 0.5, 1.0, 0.4325], ["C", 0.6667, 0.3333, 0.4325], ["C", 0.8333, 0.6667, 0.4325], ["C", 0.8333, 0.1667, 0.4325], ["Si", 1.0, 0.5, 0.3899], ["Si", 0.1667, 0.8333, 0.3899], ["Si", 0.0, 0.0, 0.3899], ["Si", 0.1667, 0.3333, 0.3899], ["Si", 0.3333, 0.6667, 0.3899], ["Si", 0.3333, 0.1667, 0.3899], ["Si", 0.5, 0.5, 0.3899], ["Si", 0.6667, 0.8333, 0.3899], ["Si", 0.5, 1.0, 0.3899], ["Si", 0.6667, 0.3333, 0.3899], ["Si", 0.8333, 0.6667, 0.3899], ["Si", 0.8333, 0.1667, 0.3899], ["C", 0.1667, 0.6667, 0.3757], ["C", 0.3333, 0.0, 0.3757], ["C", 0.1667, 0.1667, 0.3757], ["C", 0.3333, 0.5, 0.3757], ["C", 0.5, 0.8333, 0.3757], ["C", 0.5, 0.3333, 0.3757], ["C", 0.6667, 0.6667, 0.3757], ["C", 0.8333, 0.0, 0.3757], ["C", 0.6667, 0.1667, 0.3757], ["C", 0.8333, 0.5, 0.3757], ["C", 0.0, 0.8333, 0.3757], ["C", 0.0, 0.3333, 0.3757], ["H", 0.1667, 0.6667, 0.3517], ["H", 0.3333, 0.0, 0.3517], ["H", 0.1667, 0.1667, 0.3517], ["H", 0.3333, 0.5, 0.3517], ["H", 0.5, 0.8333, 0.3517], ["H", 0.5, 0.3333, 0.3517], ["H", 0.6667, 0.6667, 0.3517], ["H", 0.8333, 0.0, 0.3517], ["H", 0.6667, 0.1667, 0.3517], ["H", 0.8333, 0.5, 0.3517], ["H", 0.0, 0.8333, 0.3517], ["H", 0.0, 0.3333, 0.3517], ["Si", 0.0006, 0.5019, 0.9978], ["Si", 0.168, 0.8374, 0.9979], ["Si", 0.0028, 0.0095, 0.0002], ["Si", 0.1699, 0.3386, 0.0007], ["Si", 0.337, 0.6724, 0.9984], ["Si", 0.3362, 0.1719, 0.9993], ["Si", 0.5056, 0.5074, 0.0003], ["Si", 0.671, 0.8393, 0.0003], ["Si", 0.4995, 0.9981, 0.9998], ["Si", 0.6666, 0.3358, 0.0001], ["Si", 0.8395, 0.6779, 0.9987], ["Si", 0.826, 0.1665, 0.0007], ["C", 0.1678, 0.669, 0.0125], ["C", 0.3338, 0.0029, 0.0131], ["C", 0.1702, 0.172, 0.0142], ["C", 0.3368, 0.5059, 0.0137], ["C", 0.5023, 0.8342, 0.0142], ["C", 0.5014, 0.3382, 0.0141], ["C", 0.6715, 0.6725, 0.0138], ["C", 0.8346, 0.0041, 0.0147], ["C", 0.6626, 0.1683, 0.0149], ["C", 0.8359, 0.506, 0.0124], ["C", 0.0039, 0.8409, 0.0134], ["C", 0.9992, 0.3354, 0.0132], ["Si", 0.1668, 0.6669, 0.0557], ["Si", 0.3332, 0.0004, 0.056], ["Si", 0.1673, 0.1673, 0.0567], ["Si", 0.334, 0.5014, 0.0565], ["Si", 0.5002, 0.8332, 0.0566], ["Si", 0.5001, 0.3339, 0.0566], ["Si", 0.6677, 0.6676, 0.0566], ["Si", 0.8334, 0.0005, 0.0569], ["Si", 0.6656, 0.1668, 0.0568], ["Si", 0.8342, 0.5014, 0.0559], ["Si", 0.0008, 0.8345, 0.0562], ["Si", 0.9998, 0.334, 0.0562], ["C", 0.1667, 0.5, 0.0707], ["C", 0.3333, 0.8333, 0.0707], ["C", 0.1667, 1.0, 0.0707], ["C", 0.3333, 0.3333, 0.0707], ["C", 0.5, 0.6667, 0.0707], ["C", 0.5, 0.1667, 0.0707], ["C", 0.6667, 0.5, 0.0707], ["C", 0.8333, 0.8333, 0.0707], ["C", 0.6667, 1.0, 0.0707], ["C", 0.8333, 0.3333, 0.0707], ["C", 0.0, 0.6667, 0.0707], ["C", 0.0, 0.1667, 0.0707], ["Si", 0.1667, 0.5, 0.1133], ["Si", 0.3333, 0.8333, 0.1133], ["Si", 0.1667, 1.0, 0.1133], ["Si", 0.3333, 0.3333, 0.1133], ["Si", 0.5, 0.6667, 0.1133], ["Si", 0.5, 0.1667, 0.1133], ["Si", 0.6667, 0.5, 0.1133], ["Si", 0.8333, 0.8333, 0.1133], ["Si", 0.6667, 1.0, 0.1133], ["Si", 0.8333, 0.3333, 0.1133], ["Si", 0.0, 0.6667, 0.1133], ["Si", 0.0, 0.1667, 0.1133], ["C", 0.1667, 0.6667, 0.1275], ["C", 0.3333, 0.0, 0.1275], ["C", 0.1667, 0.1667, 0.1275], ["C", 0.3333, 0.5, 0.1275], ["C", 0.5, 0.8333, 0.1275], ["C", 0.5, 0.3333, 0.1275], ["C", 0.6667, 0.6667, 0.1275], ["C", 0.8333, 0.0, 0.1275], ["C", 0.6667, 0.1667, 0.1275], ["C", 0.8333, 0.5, 0.1275], ["C", 0.0, 0.8333, 0.1275], ["C", 0.0, 0.3333, 0.1275], ["Si", 0.1667, 0.6667, 0.1699], ["Si", 0.3333, 0.0, 0.1699], ["Si", 0.1667, 0.1667, 0.1699], ["Si", 0.3333, 0.5, 0.1699], ["Si", 0.5, 0.8333, 0.1699], ["Si", 0.5, 0.3333, 0.1699], ["Si", 0.6667, 0.6667, 0.1699], ["Si", 0.8333, 0.0, 0.1699], ["Si", 0.6667, 0.1667, 0.1699], ["Si", 0.8333, 0.5, 0.1699], ["Si", 0.0, 0.8333, 0.1699], ["Si", 0.0, 0.3333, 0.1699], ["C", 1.0, 0.5, 0.184], ["C", 0.1667, 0.8333, 0.184], ["C", 0.0, 0.0, 0.184], ["C", 0.1667, 0.3333, 0.184], ["C", 0.3333, 0.6667, 0.184], ["C", 0.3333, 0.1667, 0.184], ["C", 0.5, 0.5, 0.184], ["C", 0.6667, 0.8333, 0.184], ["C", 0.5, 1.0, 0.184], ["C", 0.6667, 0.3333, 0.184], ["C", 0.8333, 0.6667, 0.184], ["C", 0.8333, 0.1667, 0.184], ["Si", 1.0, 0.5, 0.2266], ["Si", 0.1667, 0.8333, 0.2266], ["Si", 0.0, 0.0, 0.2266], ["Si", 0.1667, 0.3333, 0.2266], ["Si", 0.3333, 0.6667, 0.2266], ["Si", 0.3333, 0.1667, 0.2266], ["Si", 0.5, 0.5, 0.2266], ["Si", 0.6667, 0.8333, 0.2266], ["Si", 0.5, 1.0, 0.2266], ["Si", 0.6667, 0.3333, 0.2266], ["Si", 0.8333, 0.6667, 0.2266], ["Si", 0.8333, 0.1667, 0.2266], ["C", 0.1667, 0.6667, 0.2408], ["C", 0.3333, 0.0, 0.2408], ["C", 0.1667, 0.1667, 0.2408], ["C", 0.3333, 0.5, 0.2408], ["C", 0.5, 0.8333, 0.2408], ["C", 0.5, 0.3333, 0.2408], ["C", 0.6667, 0.6667, 0.2408], ["C", 0.8333, 0.0, 0.2408], ["C", 0.6667, 0.1667, 0.2408], ["C", 0.8333, 0.5, 0.2408], ["C", 0.0, 0.8333, 0.2408], ["C", 0.0, 0.3333, 0.2408], ["H", 0.1667, 0.6667, 0.2648], ["H", 0.3333, 0.0, 0.2648], ["H", 0.1667, 0.1667, 0.2648], ["H", 0.3333, 0.5, 0.2648], ["H", 0.5, 0.8333, 0.2648], ["H", 0.5, 0.3333, 0.2648], ["H", 0.6667, 0.6667, 0.2648], ["H", 0.8333, 0.0, 0.2648], ["H", 0.6667, 0.1667, 0.2648], ["H", 0.8333, 0.5, 0.2648], ["H", 0.0, 0.8333, 0.2648], ["H", 0.0, 0.3333, 0.2648], ["Zr", 0.3336, 0.3379, 0.6817], ["O", 0.1767, 0.7039, 0.7001], ["Zr", 0.8192, 0.2078, 0.7387], ["O", 0.5321, 0.8851, 0.8946], ["O", 0.8541, 0.6338, 0.7411], ["O", 0.5206, 0.2064, 0.8304], ["La", 0.7218, 0.509, 0.9264], ["O", 0.3472, 0.6821, 0.9609], ["O", 0.665, 0.3251, 0.6543], ["O", 0.3389, 0.1605, 0.7767], ["Zr", 0.1408, 0.5067, 0.6823], ["Zr", 0.9012, 0.3951, 0.87], ["O", 0.1612, 0.1779, 0.7055], ["O", 0.8025, 0.1574, 0.9648], ["La", 0.5286, 0.1386, 0.9291], ["La", 0.5232, 0.7753, 0.6907], ["O", 0.0679, 0.555, 0.7719], ["O", 0.6875, 0.7153, 0.9118], ["N", 0.6014, 0.9937, 0.8273], ["Zr", 0.3511, 0.3564, 0.9365], ["N", 0.225, 0.2314, 0.8389], ["Zr", 0.4204, 0.3122, 0.817], ["O", 0.6617, 0.334, 0.9634], ["Zr", 0.2632, 0.8621, 0.7279], ["O", 0.4357, 0.0615, 0.7145], ["O", 0.6026, 0.0997, 0.7672], ["La", 0.91, 0.7387, 0.8539], ["O", 0.0063, 0.9026, 0.8968], ["O", 0.1508, 0.9409, 0.8447], ["O", 0.0002, 0.4974, 0.9601], ["Zr", 0.0365, 0.2193, 0.8125], ["O", 0.8729, 0.216, 0.784], ["O", 0.0761, 0.4469, 0.8946], ["O", 0.8475, 0.7016, 0.9614], ["N", 0.1494, 0.3309, 0.6573], ["O", 0.6523, 0.8198, 0.7751], ["N", 0.8755, 0.1938, 0.8462], ["O", 0.0209, 0.0237, 0.7937], ["O", 0.8374, 0.0232, 0.9058], ["O", 0.9974, 0.5016, 0.6527], ["Zr", 0.1808, 0.6428, 0.8126], ["O", 0.3799, 0.5523, 0.9131], ["O", 0.32, 0.6561, 0.6534], ["O", 0.7803, 0.6799, 0.7947], ["O", 0.7381, 0.8223, 0.8446], ["O", 0.3371, 0.1879, 0.6538], ["Zr", 0.5935, 0.6621, 0.8114], ["O", 0.7525, 0.2771, 0.8992], ["O", 0.4948, 0.345, 0.9103], ["N", 0.122, 0.9078, 0.7509], ["O", 0.4954, 0.9867, 0.6535], ["Zr", 0.1807, 0.0872, 0.8792], ["O", 0.3224, 0.5148, 0.7053], ["Zr", 0.1635, 0.945, 0.7977], ["Zr", 0.731, 0.9865, 0.8646], ["O", 0.3886, 0.7904, 0.7463], ["O", 0.1801, 0.3423, 0.9638], ["O", 0.5006, 0.4984, 0.6549], ["La", 0.389, 0.9403, 0.8558], ["O", 0.5112, 0.5027, 0.8426], ["O", 0.6859, 0.3617, 0.7778], ["La", 0.7283, 0.5369, 0.6931], ["O", 0.1515, 0.286, 0.7701], ["La", 0.974, 0.2542, 0.9315], ["Zr", 0.7115, 0.2141, 0.8124], ["Zr", 0.8785, 0.5559, 0.7806], ["O", 0.6784, 0.7153, 0.7178], ["O", 0.1413, 0.4383, 0.8213], ["O", 0.4001, 0.6795, 0.8052], ["O", 0.8364, 0.6663, 0.6531], ["Zr", 0.8698, 0.8813, 0.9319], ["O", 0.4933, 0.9784, 0.9636], ["O", 0.9163, 0.0144, 0.7339], ["O", 0.1872, 0.2525, 0.9035], ["O", 0.9156, 0.5854, 0.8895], ["O", 0.7102, 0.3025, 0.7185], ["O", 0.4754, 0.4773, 0.7844], ["O", 0.3163, 0.8758, 0.8011], ["Zr", 0.1237, 0.1084, 0.7478], ["O", 0.9958, 0.3256, 0.711], ["O", 0.1627, 0.8293, 0.9613], ["O", 0.8219, 0.1696, 0.653], ["La", 0.3051, 0.5181, 0.7578], ["O", 0.9838, 0.0109, 0.6537], ["Zr", 0.8121, 0.8021, 0.7513], ["Zr", 0.5235, 0.7453, 0.9296], ["La", 0.2805, 0.4664, 0.8669], ["O", 0.6647, 0.8312, 0.6522], ["O", 0.2162, 0.6894, 0.8564], ["Zr", 0.5148, 0.8968, 0.7849], ["O", 0.5127, 0.5169, 0.9629], ["O", 0.478, 0.3543, 0.7173], ["O", 0.6805, 0.8428, 0.9627], ["O", 0.0324, 0.7233, 0.8091], ["O", 0.3302, 0.0492, 0.8939], ["O", 0.8488, 0.4418, 0.8274], ["O", 0.9971, 0.0228, 0.9632], ["La", 0.1453, 0.6727, 0.9268], ["Zr", 0.5206, 0.2375, 0.7467], ["N", 0.7294, 0.0609, 0.7055], ["Zr", 0.957, 0.1338, 0.6839], ["Zr", 0.6269, 0.1475, 0.6816], ["O", 0.3449, 0.189, 0.9622]]}, "structure_after_r2scan": {"lattice_angstrom": [[9.228, 5.328, 0.0], [-9.228, 5.328, 0.0], [0.0, 0.0, 44.452]], "sites_fractional": [["Si", 0.9938, 0.4959, 0.6164], ["Si", 0.1639, 0.8312, 0.6095], ["Si", 0.9966, 0.0017, 0.6177], ["Si", 0.1613, 0.33, 0.6185], ["Si", 0.3319, 0.6626, 0.6171], ["Si", 0.3313, 0.1684, 0.6172], ["Si", 0.5002, 0.4988, 0.6178], ["Si", 0.6667, 0.8316, 0.6167], ["Si", 0.4975, 0.9927, 0.6169], ["Si", 0.6648, 0.3312, 0.6165], ["Si", 0.8306, 0.663, 0.6176], ["Si", 0.8316, 0.1655, 0.6155], ["C", 0.1642, 0.664, 0.6026], ["C", 0.3325, 0.9994, 0.6035], ["C", 0.1642, 0.1651, 0.6029], ["C", 0.3313, 0.4963, 0.6034], ["C", 0.4973, 0.829, 0.6024], ["C", 0.4991, 0.3322, 0.6027], ["C", 0.6657, 0.6646, 0.6028], ["C", 0.8318, 0.9991, 0.6021], ["C", 0.6627, 0.1629, 0.6026], ["C", 0.8305, 0.4978, 0.6023], ["C", 0.9974, 0.8333, 0.6034], ["C", 0.998, 0.3322, 0.6022], ["Si", 0.1663, 0.6657, 0.5593], ["Si", 0.3337, 0.0006, 0.5595], ["Si", 0.166, 0.1672, 0.5605], ["Si", 0.3333, 0.499, 0.5606], ["Si", 0.5, 0.8324, 0.5601], ["Si", 0.4998, 0.3339, 0.5603], ["Si", 0.6658, 0.6655, 0.5604], ["Si", 0.8333, 0.0002, 0.56], ["Si", 0.6661, 0.1658, 0.56], ["Si", 0.832, 0.499, 0.56], ["Si", 0.9989, 0.8335, 0.5596], ["Si", 0.9996, 0.3327, 0.56], ["C", 0.1667, 0.5, 0.5458], ["C", 0.3333, 0.8333, 0.5458], ["C", 0.1667, 1.0, 0.5458], ["C", 0.3333, 0.3333, 0.5458], ["C", 0.5, 0.6667, 0.5458], ["C", 0.5, 0.1667, 0.5458], ["C", 0.6667, 0.5, 0.5458], ["C", 0.8333, 0.8333, 0.5458], ["C", 0.6667, 1.0, 0.5458], ["C", 0.8333, 0.3333, 0.5458], ["C", 0.0, 0.6667, 0.5458], ["C", 0.0, 0.1667, 0.5458], ["Si", 0.1667, 0.5, 0.5032], ["Si", 0.3333, 0.8333, 0.5032], ["Si", 0.1667, 1.0, 0.5032], ["Si", 0.3333, 0.3333, 0.5032], ["Si", 0.5, 0.6667, 0.5032], ["Si", 0.5, 0.1667, 0.5032], ["Si", 0.6667, 0.5, 0.5032], ["Si", 0.8333, 0.8333, 0.5032], ["Si", 0.6667, 1.0, 0.5032], ["Si", 0.8333, 0.3333, 0.5032], ["Si", 0.0, 0.6667, 0.5032], ["Si", 0.0, 0.1667, 0.5032], ["C", 0.1667, 0.6667, 0.489], ["C", 0.3333, 0.0, 0.489], ["C", 0.1667, 0.1667, 0.489], ["C", 0.3333, 0.5, 0.489], ["C", 0.5, 0.8333, 0.489], ["C", 0.5, 0.3333, 0.489], ["C", 0.6667, 0.6667, 0.489], ["C", 0.8333, 0.0, 0.489], ["C", 0.6667, 0.1667, 0.489], ["C", 0.8333, 0.5, 0.489], ["C", 0.0, 0.8333, 0.489], ["C", 0.0, 0.3333, 0.489], ["Si", 0.1667, 0.6667, 0.4465], ["Si", 0.3333, 0.0, 0.4465], ["Si", 0.1667, 0.1667, 0.4465], ["Si", 0.3333, 0.5, 0.4465], ["Si", 0.5, 0.8333, 0.4465], ["Si", 0.5, 0.3333, 0.4465], ["Si", 0.6667, 0.6667, 0.4465], ["Si", 0.8333, 0.0, 0.4465], ["Si", 0.6667, 0.1667, 0.4465], ["Si", 0.8333, 0.5, 0.4465], ["Si", 0.0, 0.8333, 0.4465], ["Si", 0.0, 0.3333, 0.4465], ["C", 1.0, 0.5, 0.4325], ["C", 0.1667, 0.8333, 0.4325], ["C", 0.0, 0.0, 0.4325], ["C", 0.1667, 0.3333, 0.4325], ["C", 0.3333, 0.6667, 0.4325], ["C", 0.3333, 0.1667, 0.4325], ["C", 0.5, 0.5, 0.4325], ["C", 0.6667, 0.8333, 0.4325], ["C", 0.5, 1.0, 0.4325], ["C", 0.6667, 0.3333, 0.4325], ["C", 0.8333, 0.6667, 0.4325], ["C", 0.8333, 0.1667, 0.4325], ["Si", 1.0, 0.5, 0.3899], ["Si", 0.1667, 0.8333, 0.3899], ["Si", 0.0, 0.0, 0.3899], ["Si", 0.1667, 0.3333, 0.3899], ["Si", 0.3333, 0.6667, 0.3899], ["Si", 0.3333, 0.1667, 0.3899], ["Si", 0.5, 0.5, 0.3899], ["Si", 0.6667, 0.8333, 0.3899], ["Si", 0.5, 1.0, 0.3899], ["Si", 0.6667, 0.3333, 0.3899], ["Si", 0.8333, 0.6667, 0.3899], ["Si", 0.8333, 0.1667, 0.3899], ["C", 0.1667, 0.6667, 0.3757], ["C", 0.3333, 0.0, 0.3757], ["C", 0.1667, 0.1667, 0.3757], ["C", 0.3333, 0.5, 0.3757], ["C", 0.5, 0.8333, 0.3757], ["C", 0.5, 0.3333, 0.3757], ["C", 0.6667, 0.6667, 0.3757], ["C", 0.8333, 0.0, 0.3757], ["C", 0.6667, 0.1667, 0.3757], ["C", 0.8333, 0.5, 0.3757], ["C", 0.0, 0.8333, 0.3757], ["C", 0.0, 0.3333, 0.3757], ["H", 0.1667, 0.6667, 0.3517], ["H", 0.3333, 0.0, 0.3517], ["H", 0.1667, 0.1667, 0.3517], ["H", 0.3333, 0.5, 0.3517], ["H", 0.5, 0.8333, 0.3517], ["H", 0.5, 0.3333, 0.3517], ["H", 0.6667, 0.6667, 0.3517], ["H", 0.8333, 0.0, 0.3517], ["H", 0.6667, 0.1667, 0.3517], ["H", 0.8333, 0.5, 0.3517], ["H", 0.0, 0.8333, 0.3517], ["H", 0.0, 0.3333, 0.3517], ["Si", 0.001, 0.4994, 0.9982], ["Si", 0.1678, 0.8346, 0.9982], ["Si", 0.0024, 0.0067, 0.0005], ["Si", 0.1706, 0.3362, 0.0006], ["Si", 0.3383, 0.6707, 0.9988], ["Si", 0.3364, 0.1688, 0.9999], ["Si", 0.5053, 0.5048, 0.0005], ["Si", 0.6713, 0.837, 0.0004], ["Si", 0.4992, 0.9969, 0.0005], ["Si", 0.6668, 0.3334, 0.0003], ["Si", 0.8388, 0.674, 0.9994], ["Si", 0.8265, 0.165, 0.0006], ["C", 0.1685, 0.6672, 0.0126], ["C", 0.3332, 0.0004, 0.0135], ["C", 0.17, 0.1695, 0.0143], ["C", 0.3368, 0.5039, 0.0138], ["C", 0.5032, 0.8332, 0.0143], ["C", 0.5018, 0.3363, 0.0143], ["C", 0.6711, 0.6701, 0.0141], ["C", 0.8346, 0.0025, 0.0146], ["C", 0.6635, 0.1668, 0.015], ["C", 0.8361, 0.5035, 0.0127], ["C", 0.0037, 0.8385, 0.0135], ["C", 0.0001, 0.3333, 0.0131], ["Si", 0.167, 0.6665, 0.0558], ["Si", 0.3329, 0.9999, 0.0562], ["Si", 0.1672, 0.1669, 0.0566], ["Si", 0.3339, 0.501, 0.0564], ["Si", 0.5005, 0.8329, 0.0566], ["Si", 0.5001, 0.3336, 0.0566], ["Si", 0.6675, 0.6672, 0.0566], ["Si", 0.8333, 0.0002, 0.0568], ["Si", 0.6656, 0.1665, 0.0568], ["Si", 0.8341, 0.5008, 0.0559], ["Si", 0.0008, 0.8343, 0.0562], ["Si", 0.9999, 0.3334, 0.0561], ["C", 0.1667, 0.5, 0.0707], ["C", 0.3333, 0.8333, 0.0707], ["C", 0.1667, 1.0, 0.0707], ["C", 0.3333, 0.3333, 0.0707], ["C", 0.5, 0.6667, 0.0707], ["C", 0.5, 0.1667, 0.0707], ["C", 0.6667, 0.5, 0.0707], ["C", 0.8333, 0.8333, 0.0707], ["C", 0.6667, 1.0, 0.0707], ["C", 0.8333, 0.3333, 0.0707], ["C", 0.0, 0.6667, 0.0707], ["C", 0.0, 0.1667, 0.0707], ["Si", 0.1667, 0.5, 0.1133], ["Si", 0.3333, 0.8333, 0.1133], ["Si", 0.1667, 1.0, 0.1133], ["Si", 0.3333, 0.3333, 0.1133], ["Si", 0.5, 0.6667, 0.1133], ["Si", 0.5, 0.1667, 0.1133], ["Si", 0.6667, 0.5, 0.1133], ["Si", 0.8333, 0.8333, 0.1133], ["Si", 0.6667, 1.0, 0.1133], ["Si", 0.8333, 0.3333, 0.1133], ["Si", 0.0, 0.6667, 0.1133], ["Si", 0.0, 0.1667, 0.1133], ["C", 0.1667, 0.6667, 0.1275], ["C", 0.3333, 0.0, 0.1275], ["C", 0.1667, 0.1667, 0.1275], ["C", 0.3333, 0.5, 0.1275], ["C", 0.5, 0.8333, 0.1275], ["C", 0.5, 0.3333, 0.1275], ["C", 0.6667, 0.6667, 0.1275], ["C", 0.8333, 0.0, 0.1275], ["C", 0.6667, 0.1667, 0.1275], ["C", 0.8333, 0.5, 0.1275], ["C", 0.0, 0.8333, 0.1275], ["C", 0.0, 0.3333, 0.1275], ["Si", 0.1667, 0.6667, 0.1699], ["Si", 0.3333, 0.0, 0.1699], ["Si", 0.1667, 0.1667, 0.1699], ["Si", 0.3333, 0.5, 0.1699], ["Si", 0.5, 0.8333, 0.1699], ["Si", 0.5, 0.3333, 0.1699], ["Si", 0.6667, 0.6667, 0.1699], ["Si", 0.8333, 0.0, 0.1699], ["Si", 0.6667, 0.1667, 0.1699], ["Si", 0.8333, 0.5, 0.1699], ["Si", 0.0, 0.8333, 0.1699], ["Si", 0.0, 0.3333, 0.1699], ["C", 1.0, 0.5, 0.184], ["C", 0.1667, 0.8333, 0.184], ["C", 0.0, 0.0, 0.184], ["C", 0.1667, 0.3333, 0.184], ["C", 0.3333, 0.6667, 0.184], ["C", 0.3333, 0.1667, 0.184], ["C", 0.5, 0.5, 0.184], ["C", 0.6667, 0.8333, 0.184], ["C", 0.5, 1.0, 0.184], ["C", 0.6667, 0.3333, 0.184], ["C", 0.8333, 0.6667, 0.184], ["C", 0.8333, 0.1667, 0.184], ["Si", 1.0, 0.5, 0.2266], ["Si", 0.1667, 0.8333, 0.2266], ["Si", 0.0, 0.0, 0.2266], ["Si", 0.1667, 0.3333, 0.2266], ["Si", 0.3333, 0.6667, 0.2266], ["Si", 0.3333, 0.1667, 0.2266], ["Si", 0.5, 0.5, 0.2266], ["Si", 0.6667, 0.8333, 0.2266], ["Si", 0.5, 1.0, 0.2266], ["Si", 0.6667, 0.3333, 0.2266], ["Si", 0.8333, 0.6667, 0.2266], ["Si", 0.8333, 0.1667, 0.2266], ["C", 0.1667, 0.6667, 0.2408], ["C", 0.3333, 0.0, 0.2408], ["C", 0.1667, 0.1667, 0.2408], ["C", 0.3333, 0.5, 0.2408], ["C", 0.5, 0.8333, 0.2408], ["C", 0.5, 0.3333, 0.2408], ["C", 0.6667, 0.6667, 0.2408], ["C", 0.8333, 0.0, 0.2408], ["C", 0.6667, 0.1667, 0.2408], ["C", 0.8333, 0.5, 0.2408], ["C", 0.0, 0.8333, 0.2408], ["C", 0.0, 0.3333, 0.2408], ["H", 0.1667, 0.6667, 0.2648], ["H", 0.3333, 0.0, 0.2648], ["H", 0.1667, 0.1667, 0.2648], ["H", 0.3333, 0.5, 0.2648], ["H", 0.5, 0.8333, 0.2648], ["H", 0.5, 0.3333, 0.2648], ["H", 0.6667, 0.6667, 0.2648], ["H", 0.8333, 0.0, 0.2648], ["H", 0.6667, 0.1667, 0.2648], ["H", 0.8333, 0.5, 0.2648], ["H", 0.0, 0.8333, 0.2648], ["H", 0.0, 0.3333, 0.2648], ["Zr", 0.3277, 0.325, 0.6811], ["O", 0.1771, 0.6934, 0.7011], ["Zr", 0.8178, 0.2208, 0.7399], ["O", 0.5387, 0.8759, 0.8949], ["O", 0.8459, 0.6079, 0.7406], ["O", 0.5255, 0.1853, 0.8287], ["La", 0.7298, 0.5026, 0.9264], ["O", 0.3507, 0.6793, 0.9613], ["O", 0.668, 0.3249, 0.6536], ["O", 0.3391, 0.1403, 0.7775], ["Zr", 0.1392, 0.4993, 0.6827], ["Zr", 0.9071, 0.3776, 0.8681], ["O", 0.1583, 0.1792, 0.7074], ["O", 0.804, 0.1568, 0.9646], ["La", 0.5424, 0.1329, 0.9287], ["La", 0.5194, 0.7672, 0.6909], ["O", 0.0694, 0.5383, 0.7711], ["O", 0.6905, 0.7043, 0.9127], ["N", 0.6017, 0.9655, 0.8264], ["Zr", 0.3546, 0.3459, 0.937], ["N", 0.226, 0.2161, 0.8397], ["Zr", 0.4233, 0.2923, 0.8181], ["O", 0.6635, 0.3299, 0.9636], ["Zr", 0.2605, 0.8363, 0.7319], ["O", 0.4164, 0.0396, 0.7189], ["O", 0.5996, 0.0749, 0.7668], ["La", 0.9188, 0.7234, 0.8536], ["O", 0.0129, 0.886, 0.898], ["O", 0.1583, 0.9277, 0.8448], ["O", 0.0014, 0.494, 0.9605], ["Zr", 0.0433, 0.205, 0.8123], ["O", 0.8781, 0.1924, 0.7822], ["O", 0.079, 0.4322, 0.894], ["O", 0.8469, 0.6936, 0.962], ["N", 0.1513, 0.3258, 0.6574], ["O", 0.6585, 0.7939, 0.7755], ["N", 0.8717, 0.1706, 0.8448], ["O", 0.0273, 0.0108, 0.7934], ["O", 0.8447, 0.0101, 0.9055], ["O", 0.9983, 0.4975, 0.6528], ["Zr", 0.1928, 0.6217, 0.8105], ["O", 0.3792, 0.5417, 0.9136], ["O", 0.3204, 0.6551, 0.6535], ["O", 0.796, 0.6673, 0.7963], ["O", 0.7408, 0.7987, 0.8458], ["O", 0.3347, 0.1782, 0.6536], ["Zr", 0.6062, 0.6449, 0.8123], ["O", 0.7647, 0.2601, 0.8986], ["O", 0.5033, 0.3378, 0.9113], ["N", 0.1106, 0.8822, 0.7525], ["O", 0.4958, 0.9859, 0.6539], ["Zr", 0.1851, 0.0706, 0.8802], ["O", 0.3248, 0.5084, 0.703], ["Zr", 0.1662, 0.9233, 0.7978], ["Zr", 0.7323, 0.9659, 0.8646], ["O", 0.4006, 0.7643, 0.7442], ["O", 0.1827, 0.3381, 0.9636], ["O", 0.5001, 0.4906, 0.6552], ["La", 0.3945, 0.9255, 0.8549], ["O", 0.5121, 0.4839, 0.8431], ["O", 0.7194, 0.3324, 0.7717], ["La", 0.7195, 0.5239, 0.6922], ["O", 0.1707, 0.279, 0.7715], ["La", 0.9762, 0.2419, 0.9311], ["Zr", 0.7174, 0.1897, 0.8112], ["Zr", 0.8846, 0.5387, 0.7808], ["O", 0.6648, 0.6922, 0.7185], ["O", 0.1237, 0.4173, 0.8251], ["O", 0.4037, 0.6462, 0.8026], ["O", 0.8368, 0.6631, 0.6536], ["Zr", 0.8748, 0.8707, 0.9326], ["O", 0.4909, 0.9779, 0.9643], ["O", 0.9214, 0.9824, 0.7306], ["O", 0.1927, 0.2372, 0.9044], ["O", 0.9157, 0.5656, 0.8879], ["O", 0.6915, 0.2884, 0.7146], ["O", 0.5072, 0.4533, 0.785], ["O", 0.321, 0.8556, 0.7968], ["Zr", 0.1214, 0.0887, 0.7489], ["O", 0.9938, 0.3243, 0.711], ["O", 0.1614, 0.8232, 0.9615], ["O", 0.8271, 0.1674, 0.6528], ["La", 0.354, 0.4972, 0.7539], ["O", 0.9851, 0.0069, 0.6542], ["Zr", 0.8155, 0.78, 0.7503], ["Zr", 0.5267, 0.7326, 0.9299], ["La", 0.2854, 0.4539, 0.8671], ["O", 0.6675, 0.8341, 0.6528], ["O", 0.2388, 0.6773, 0.854], ["Zr", 0.5227, 0.8751, 0.7834], ["O", 0.512, 0.5126, 0.9631], ["O", 0.4607, 0.3424, 0.72], ["O", 0.6812, 0.8375, 0.9629], ["O", 0.0452, 0.7028, 0.8105], ["O", 0.3384, 0.0365, 0.8939], ["O", 0.8387, 0.417, 0.8262], ["O", 0.9963, 0.0178, 0.9633], ["La", 0.1526, 0.6651, 0.9283], ["Zr", 0.5126, 0.2168, 0.746], ["N", 0.7415, 0.0638, 0.7073], ["Zr", 0.9557, 0.122, 0.6862], ["Zr", 0.6512, 0.148, 0.6784], ["O", 0.345, 0.1822, 0.9629]]}, "definitions": "The barrier for holes is the channel's valence edge less the insulator's, and that for electrons is the insulator's conduction edge less the channel's. By our own rule, the glass's valence edge passes over one filled level for every 20 anions, which in oxides usually puts it 0.2 to 0.7 eV under the highest, and with nitrogen can put it further. Its conduction edge passes over up to as many empty levels that are spread over fewer than ten atoms.", "run_times": ["r²SCAN and HSE06 on the channel's crystal (8 atoms): 8 s on 16 vCPUs (Intel Xeon).", "melt, quench and vibrations of the glass with PET-MAD, 6 runs (94 atoms): 1,586 to 2,469 s each on 4 vCPUs (AMD EPYC).", "r²SCAN relaxation of the glass in the DFT code, 6 runs (94 atoms): 248 to 371 s each on 16 vCPUs (Intel Xeon).", "levels of the glass in the DFT code, once with HSE06 and twice with dielectric-dependent PBE0, 6 runs (94 atoms): 337 to 538 s each on 16 vCPUs (Intel Xeon).", "melt and quench of the insulator on the channel with PET-MAD, 10 runs (271 atoms): 1,190 to 2,723 s each on 16 vCPUs (AMD EPYC).", "r²SCAN relaxation of the stack in the DFT code, 10 runs (367 atoms): 217 to 417 s each on 16 vCPUs (Intel Xeon)."]}